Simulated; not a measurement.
{"formula": "Al7Te10", "space_group": "R32", "property": "band gap", "method": {"name": "HSE06, without phonons or spin–orbit coupling, but for the values that name the coupling", "program": "dft", "known_error": "In our tests on 150 semiconductors to which it gave 1 to 4 eV, HSE06 missed the measured gap by 0.3 eV on average, and was up to about 1 eV too narrow in ionic ones."}, "notes": ["HSE06's band edges were sought on its k-mesh, at points where the ground state's bands lie at or near their edges, and where its own levels pointed to a narrower gap. So a place that symmetry doesn't fix is usually taken from those bands, and is only rough.", "The change that spin–orbit coupling makes to the gap is from HSE06 made self-consistent with it.", "In our tests on 16 gaps under 4 eV, HSE06 with the coupling was 0.2 eV narrower than measured on average, and it can be 1 eV narrower in an ionic crystal.", "Coordinates of k are in the reciprocal axes of the conventional cell."], "values": {"band_gap_eV": 2.12, "gap_type": "indirect", "valence_top_at": "near k = (0.26, 0.26, 0)", "conduction_bottom_at": "near k = (0, 0.04, 0.76)", "least_direct_gap_eV": 2.16, "least_direct_gap_at": "near k = (0, 0.03, 0.81)", "band_gap_with_spin_orbit_eV": 2.02, "least_direct_gap_with_spin_orbit_eV": 2.05}, "structure": {"cell": {"a": 14.497, "c": 18.019}, "sites": [["Al", "6c", 0, 0, 0.0717], ["Al", "18f", 0.0048, 0.5905, 0.7487], ["Al", "18f", 0.0783, 0.8847, 0.2698], ["Te", "6c", 0, 0, 0.3294], ["Te", "9d", 0.4152, 0, 0], ["Te", "9e", 0.8255, 0, 0.5], ["Te", "18f", 0.0319, 0.5647, 0.3938], ["Te", "18f", 0.0574, 0.1919, 0.1289]], "relaxed_in": "r²SCAN+rVV10", "starting_structure": "a calculated one from the Materials Project"}, "ground_state": {"method": "r²SCAN+rVV10", "program": "dft", "energy_above_hull_meV_per_atom": 0, "band_gap_eV": 1.73, "band_gap_with_spin_orbit_eV": 1.65, "magnetic_order": "none"}, "run_times": {"this_property": ["HSE06 single point with band energies (34 atoms, 2×2×2 k-mesh, bands at 3 k-points): 70 s on 32 vCPUs (AMD EPYC).", "HSE06 single point with band energies (34 atoms, 4 k-points, bands at 3 k-points): 1.8 min on 16 vCPUs (AMD EPYC).", "HSE06+SOC single point with band energies (34 atoms, 4 k-points, bands at 3 k-points): 14 min on 32 vCPUs (Intel Xeon).", "Together these used 8.7 vCPU-hours."]}}